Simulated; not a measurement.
{"formula": "CaScNi2Al4", "space_group": "Amm2", "property": "optical response and colour of a metal", "method": {"name": "r²SCAN", "program": "dft", "known_error": "In our tests on 21 metals, its reflectance near 633 nm missed the measured one by 4 percentage points in the median, but by 19 to 28 in copper, TiN and AuAl₂, and in an earlier test by 38 in VN."}, "notes": ["The spectrum is that of independent particles, without local fields or spin–orbit coupling. The free electrons' damping isn't calculated, but taken as 0.1 eV. The transitions between bands are smeared by 0.1 eV, and their lifetimes, which would smooth peaks and dips, are left out.", "A reflectance is a flat surface's at normal incidence, and the colour is that of its mirror reflection in daylight. They and ε are means over polarisations. The film is free-standing and has that mean ε, and the sunlight is AM1.5G. The sphere is far smaller than the wavelength, and a value for a range is a mean over photon energy.", "The lowest plasmon is taken as the first energy at which ε₁ rises through zero with an ε₂ under 2, or under 5 if that zero is sharp. The strongest peak of energy loss can lie far higher. Over 8 eV ε₁ often grazes zero, so the plasmon can be many eV wide, and another zero could have counted. Its energy hasn't been tested against measurement."], "values": {"unscreened_plasma_energy_of_free_electrons_eV": 4.06, "least_unscreened_plasma_energy_over_polarisations_eV": 3.48, "polarisation_of_plasmon_and_onset": "along b", "lowest_plasmon_eV": 14.57, "interband_onset_eV": null, "reflectance_percent": {"450 nm": 54, "550 nm": 53, "633 nm": 53, "650 nm": 53}, "permittivity_at_633_nm": {"ε1": 0.13, "ε2": 19}, "interband_ε2": {"0.5 eV": 71, "0.75 eV": 35, "1 eV": 25, "1.25 eV": 22, "1.5 eV": 19, "2 eV": 19, "3 eV": 12, "5 eV": 8.0}, "colour_CIELAB": {"L*": 78, "a*": 1, "b*": -1, "C*": 1}, "sunlight_absorbed_by_an_opaque_piece_percent": 42, "daylight_through_a_10_nm_film_percent": 25, "width_of_hyperbolic_range_eV": 0.0, "absorption_of_a_small_sphere_in_water_um2_per_um3": {"400 to 700 nm": 17, "700 to 1350 nm": 6.5}, "mean_interband_ε2_from_800_to_2500_nm": 30}, "structure": {"cell": {"a": 6.882, "b": 4.01, "c": 9.82}, "sites": [["Ca", "2a", 0, 0, 0], ["Sc", "2b", 0.5, 0, 0.119], ["Ni", "2a", 0, 0, 0.2757], ["Ni", "2b", 0.5, 0, 0.8468], ["Al", "4c", 0.2015, 0, 0.7166], ["Al", "4c", 0.3096, 0, 0.4013]], "relaxed_in": "r²SCAN", "starting_structure": "a calculated one from the Open Quantum Materials Database"}, "ground_state": {"method": "r²SCAN", "program": "dft", "energy_above_hull_meV_per_atom": 38, "magnetic_order": "none"}, "notes_on_the_results": {"notes": ["The free electrons' plasma energy is 4.06 eV (3.5 along a, 4.8 along b and 3.8 along c). The plasmon is given for light polarised along b, where the crystal conducts best. That polarisation's ε₁ first rises through zero at 3.45 eV, but with an ε₂ of 8.9 that is too damped to count as a plasmon. The lowest zero that is sharp, or has little loss, is the plasmon at 14.57 eV.", "For light polarised along b, the ε₂ of the transitions between bands is already over 1 at 0.3 eV, the lowest energy that is looked at, so no onset is given. A clear window, in which it stays under 1 just above the plasmon, is looked for only where the plasmon lies under 5 eV.", "At 633 nm, by axis, ε is 3.9 + 18i along a, −3.5 + 18i along b and 0.02 + 20i along c. Depending on the polarisation, it reflects 49% along a, 56% along b and 54% along c, a contrast of 7 points.", "The absorption of a small sphere of it in water has no strong, clear peak between 0.5 and 5 eV, but rises to 66 μm² per μm³ by 5 eV. The sphere's plasmon needs ε₁ near −3.5 and a small ε₂.", "From 1.08 eV to 2.40 eV, ε₁ is negative for one polarisation and positive for another, and that is the widest of several such stretches. But to count as hyperbolic it has to be larger in size than ε₂ in both, and no such range is 0.05 eV wide. Within that stretch it comes nearest at 1.56 eV, where ε is −6.1 + 17i along a, −3.4 + 19i along b and 5.0 + 22i along c."]}, "run_times": {"this_property": ["r²SCAN single point with independent-particle optics (8 atoms, 540 k-points, 270-point k-mesh for the optics, 97 bands, k·p interpolation between the k-points): 93 s on 4 vCPUs (AMD EPYC)."]}}